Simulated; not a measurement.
{"material": "amorphous SiO₂/largely crystalline HfO₂ with an oxide layer of 75% Ac and 25% Mg", "family": "dipole layers between amorphous silica and largely crystalline hafnia", "design": {"dopant": "Mg", "codopant": "Ac", "share": 75}, "added_cations_1e14_per_cm2": {"Ac": 5.44, "Mg": 1.81}, "method": "Learned potentials made this structure. NEP89 quenched the two films, and PET-MAD relaxed them, and then, with every mass set to 25 u, melted the middle of the stack at 5000 K, held it at 3200 K for 4.5 ps, cooled it to 1400 K in 9 ps and then to 100 K, and relaxed it. r²SCAN at 500 eV (PAW, Γ point, dipole correction) then relaxed it for up to 12 steps, towards 0.12 eV/Å. Atoms tagged 0 stayed where the potentials put them, and those tagged 2 moved as one body. The undoped stacks' and crystalline oxides' values were calculated beforehand in the DFT code, with the same PAW files. A threshold shift is the vacuum step of a blank, which is the same stack with a layer of HfO₂, less this stack's.", "check_against_measurements": "This method missed its check: for six elements, differences between mean shifts were 0.32 V off, where 0.25 was allowed and predicting no change gives 0.44. That supports a large change's direction, and not its size. The other quantities are unchecked. No measured shift was compared for Ac.", "limits": "There is no silicon channel, gate metal or fixed charge, and the layer was put at the interface by hand. The potentials have no explicit long-range electrostatics. PET-MAD's energies favour large dipoles more than r²SCAN's do, so it probably exaggerates differences between layers. The slab's free faces can set its gap. The melt's height is fixed by an assumed volume for each oxide, which the added thickness mostly repeats.", "note": "This is one small glass. Its step scatters from glass to glass by 0.6 to 1.2 V, depending on the layer, so only the mean of many is a prediction. A state's shares are as the DFT code divides it among the atoms, and another division would give other shares.", "zero_of_the_shifts": "The blank only adds HfO₂ to HfO₂, which should shift nothing, yet its vacuum step lies 0.26 ± 0.05 V from that of the stack with no layer, for an unknown cause. So the zero of these shifts is unsure by about that much, and those from the blank were mostly more negative than the measured ones.", "threshold_shift_of_all_cells_V": {"mean": -0.437, "standard_error": 0.076, "cells": 127, "mean_from_the_stack_with_no_layer": -0.168}, "r2SCAN": {"vacuum_step_hafnia_less_silica_eV": -0.856, "slab_gap_eV": 4.081, "highest_filled_state_shares": {"O": 0.95, "Si": 0.01, "Hf": 0.02, "Ac": 0.02, "Mg": 0.0}, "lowest_empty_state_shares": {"O": 0.4, "Si": 0.0, "Hf": 0.6, "Ac": 0.0, "Mg": 0.0}, "threshold_shift_V": -0.839, "largest_force_left_eV_per_angstrom": 0.059, "dopants": {"Ac": {"effective_coordination_number": 5.78, "oxygen_bond_angstrom": 2.577, "share_of_its_oxygens_on_Si": 0.59, "share_of_its_oxygens_on_Hf": 0.52}, "Mg": {"effective_coordination_number": 3.99, "oxygen_bond_angstrom": 1.967, "share_of_its_oxygens_on_Si": 0.88, "share_of_its_oxygens_on_Hf": 0.0}}, "Si_O_Si_bridges": 38, "oxygens_on_one_Si": 19, "O_O_bonds": 0}, "structure_from_the_learned_potentials": {"cell_angstrom": [10.5, 10.5, 29.0], "elements": "O O O O O Si Si O O O O O O O Si O O Si O O O Si Si Si Si O O Si O O O Si O Si O O O O O O O Si O O O Si O Si O O Si Si O O Si O Si O O Si Si O O O Si O Si O O Si O Si O O O O Hf Hf O Hf Hf O O O O O O O O Hf O O Hf Hf O Hf O Hf Hf O O O Hf O Hf Hf O Hf O Hf O O O O Hf O Hf Hf O Hf O Hf O Hf O O O O O O O O O O O O O O O Hf Hf Hf O O Ac Ac O Mg Ac O O O Mg O Ac O O O Ac Ac O O O", "tags": "0001000011000001111000010111010011111001001001101011111011010011100111102112122122111112222121222111112112221121221212221112111222121122212121121111111111111111111", "positions_angstrom": [[8.595, 2.858, 5.013], [7.49, 2.323, 7.323], [4.572, 2.184, 7.607], [10.394, 4.344, 11.415], [8.938, 7.068, 8.264], [7.246, 3.088, 5.914], [4.482, 1.883, 6.018], [7.182, 4.684, 6.196], [4.65, 6.431, 13.748], [6.005, 1.081, 9.619], [0.291, 10.341, 7.677], [3.583, 8.041, 5.561], [9.866, 8.601, 5.971], [5.073, 6.066, 6.125], [10.054, 2.414, 5.615], [5.743, 9.34, 13.509], [7.794, 4.782, 13.286], [4.64, 1.754, 9.208], [4.382, 2.968, 10.252], [5.875, 2.416, 5.334], [7.478, 7.368, 6.163], [3.532, 6.531, 6.165], [8.811, 2.454, 8.245], [1.227, 7.746, 13.654], [6.568, 6.095, 6.7], [8.993, 3.669, 9.298], [10.432, 7.696, 14.608], [2.509, 1.099, 11.38], [2.935, 6.519, 7.686], [3.346, 5.22, 9.82], [10.207, 0.818, 5.277], [3.209, 9.513, 6.148], [3.515, 4.5, 12.33], [0.834, 9.096, 10.912], [1.343, 10.484, 11.544], [4.668, 9.006, 10.033], [8.947, 1.131, 9.182], [2.65, 5.409, 5.351], [6.499, 6.269, 8.321], [3.273, 4.445, 14.965], [4.184, 0.282, 5.773], [2.167, 3.931, 5.892], [0.752, 5.444, 9.197], [8.343, 9.506, 7.79], [10.048, 2.59, 7.225], [7.724, 6.802, 9.333], [1.612, 2.445, 11.331], [9.527, 10.202, 8.687], [5.79, 4.984, 11.163], [0.786, 3.398, 5.189], [4.291, 4.47, 10.902], [6.959, 10.405, 13.45], [9.991, 9.363, 10.006], [2.028, 8.67, 9.911], [0.397, 3.055, 12.285], [2.064, 4.099, 7.527], [3.34, 9.426, 9.344], [3.657, 0.94, 12.446], [1.741, 9.798, 5.553], [9.931, 4.888, 9.981], [8.673, 8.107, 6.995], [3.147, 9.31, 7.751], [8.628, 5.841, 10.331], [0.999, 3.483, 13.696], [8.059, 5.038, 14.878], [3.262, 2.797, 5.488], [2.335, 5.307, 8.597], [7.183, 7.933, 10.32], [2.324, 8.818, 14.162], [3.409, 5.439, 13.672], [0.678, 8.024, 12.108], [0.245, 10.005, 6.087], [3.892, 2.724, 23.92], [2.547, 5.907, 19.504], [0.186, 4.469, 18.494], [1.451, 2.723, 23.981], [9.222, 0.941, 19.86], [2.6, 4.473, 23.555], [9.1, 7.972, 21.966], [3.852, 1.116, 19.79], [0.012, 6.222, 22.457], [9.141, 9.728, 23.917], [7.633, 4.684, 18.632], [1.41, 6.134, 16.603], [6.756, 4.439, 15.657], [1.976, 8.241, 18.778], [5.309, 0.97, 18.395], [9.14, 2.727, 23.919], [6.699, 2.725, 23.974], [2.599, 0.972, 23.554], [6.38, 0.975, 22.156], [7.217, 8.958, 16.819], [7.846, 4.474, 23.548], [6.53, 2.842, 18.588], [1.451, 9.721, 23.98], [0.014, 2.724, 22.451], [9.103, 0.981, 21.963], [3.942, 4.498, 19.832], [6.204, 9.487, 18.417], [7.939, 2.556, 19.963], [4.658, 9.674, 20.21], [7.098, 7.704, 19.216], [2.6, 7.971, 23.557], [9.958, 6.318, 20.197], [3.668, 7.79, 19.777], [5.262, 6.225, 22.446], [6.376, 4.475, 22.157], [7.847, 7.974, 23.549], [5.145, 2.737, 20.315], [1.119, 2.561, 18.451], [3.852, 0.975, 21.969], [7.928, 6.676, 15.215], [6.7, 6.225, 23.972], [3.893, 9.727, 23.926], [0.87, 6.507, 18.413], [3.851, 7.979, 21.97], [8.921, 8.167, 19.767], [7.849, 0.975, 23.546], [1.128, 0.974, 22.165], [0.015, 9.722, 22.45], [10.448, 2.673, 20.337], [9.181, 4.332, 19.833], [9.481, 4.393, 15.401], [5.262, 2.724, 22.448], [4.665, 8.12, 18.047], [7.161, 2.046, 16.915], [10.259, 10.08, 16.112], [1.126, 4.475, 22.169], [1.453, 6.222, 23.987], [3.896, 6.225, 23.923], [10.233, 9.713, 20.324], [6.701, 9.725, 23.975], [4.976, 6.233, 20.291], [2.664, 2.938, 19.742], [9.097, 4.48, 21.964], [3.849, 4.478, 21.967], [9.141, 6.224, 23.928], [7.791, 10.101, 19.506], [1.128, 7.969, 22.168], [1.13, 4.542, 15.38], [5.262, 9.725, 22.451], [9.004, 8.566, 15.774], [7.324, 0.167, 11.886], [6.378, 7.976, 22.158], [6.314, 6.267, 17.301], [6.609, 6.86, 12.589], [8.223, 9.87, 14.363], [3.88, 9.99, 13.759], [2.1, 9.655, 16.649], [1.913, 6.208, 13.715], [1.356, 2.926, 16.506], [9.714, 7.759, 17.903], [6.387, 9.788, 10.361], [4.963, 4.136, 18.067], [9.103, 1.675, 15.582], [9.565, 2.173, 12.586], [2.339, 0.791, 18.507], [9.955, 1.485, 18.07], [7.42, 2.684, 11.756], [4.913, 2.466, 15.52], [3.777, 0.445, 15.526], [3.24, 0.731, 9.728], [6.704, 1.481, 13.994]]}, "structure_after_r2SCAN": {"cell_angstrom": [10.5, 10.5, 29.0], "elements": "O O O O O Si Si O O O O O O O Si O O Si O O O Si Si Si Si O O Si O O O Si O Si O O O O O O O Si O O O Si O Si O O Si Si O O Si O Si O O Si Si O O O Si O Si O O Si O Si O O O O Hf Hf O Hf Hf O O O O O O O O Hf O O Hf Hf O Hf O Hf Hf O O O Hf O Hf Hf O Hf O Hf O O O O Hf O Hf Hf O Hf O Hf O Hf O O O O O O O O O O O O O O O Hf Hf Hf O O Ac Ac O Mg Ac O O O Mg O Ac O O O Ac Ac O O O", "tags": "0001000011000001111000010111010011111001001001101011111011010011100111102112122122111112222121222111112112221121221212221112111222121122212121121111111111111111111", "positions_angstrom": [[8.595, 2.858, 5.013], [7.49, 2.323, 7.323], [4.572, 2.184, 7.607], [10.429, 4.228, 11.364], [8.938, 7.068, 8.264], [7.246, 3.088, 5.914], [4.482, 1.883, 6.018], [7.182, 4.684, 6.196], [4.603, 6.271, 13.734], [5.913, 0.85, 9.474], [0.291, 10.341, 7.677], [3.583, 8.041, 5.561], [9.866, 8.601, 5.971], [5.073, 6.066, 6.125], [10.054, 2.414, 5.615], [5.661, 9.115, 13.073], [7.776, 4.458, 13.04], [4.582, 1.61, 9.154], [4.362, 2.808, 10.204], [5.875, 2.416, 5.334], [7.478, 7.368, 6.163], [3.532, 6.531, 6.165], [8.811, 2.454, 8.245], [1.125, 7.426, 13.408], [6.568, 6.095, 6.7], [8.977, 3.688, 9.259], [10.333, 7.366, 14.358], [2.481, 0.944, 11.33], [2.935, 6.519, 7.686], [3.367, 5.132, 9.781], [10.207, 0.818, 5.277], [3.209, 9.513, 6.148], [3.584, 4.299, 12.247], [0.777, 8.943, 10.835], [1.422, 10.232, 11.562], [4.527, 8.809, 10.081], [8.949, 1.138, 9.176], [2.65, 5.409, 5.351], [6.499, 6.269, 8.321], [3.213, 4.258, 14.838], [4.184, 0.282, 5.773], [2.167, 3.931, 5.892], [0.761, 5.447, 9.198], [8.343, 9.506, 7.79], [10.048, 2.59, 7.225], [7.739, 6.755, 9.33], [1.531, 2.229, 11.122], [9.527, 10.202, 8.687], [5.824, 4.827, 10.985], [0.786, 3.398, 5.189], [4.322, 4.327, 10.809], [6.904, 10.154, 13.145], [9.941, 9.357, 9.996], [1.901, 8.537, 9.752], [0.364, 2.847, 12.13], [2.064, 4.099, 7.527], [3.259, 9.3, 9.34], [3.62, 0.866, 12.418], [1.741, 9.798, 5.553], [9.949, 4.863, 9.985], [8.673, 8.107, 6.995], [3.147, 9.31, 7.751], [8.671, 5.834, 10.334], [1.043, 3.148, 13.532], [8.009, 4.674, 14.63], [3.262, 2.797, 5.488], [2.335, 5.307, 8.597], [7.156, 7.858, 10.301], [2.234, 8.498, 13.856], [3.387, 5.253, 13.567], [0.557, 7.748, 11.883], [0.245, 10.005, 6.087], [3.633, 2.416, 23.503], [2.358, 5.582, 19.084], [-0.012, 4.17, 18.109], [1.191, 2.416, 23.564], [8.986, 0.639, 19.419], [2.341, 4.165, 23.138], [8.841, 7.665, 21.549], [3.64, 0.802, 19.386], [-0.248, 5.914, 22.039], [8.882, 9.42, 23.5], [7.406, 4.393, 18.246], [1.276, 5.96, 16.301], [6.719, 4.039, 15.389], [1.714, 7.933, 18.546], [5.052, 0.687, 17.978], [8.881, 2.419, 23.502], [6.44, 2.417, 23.556], [2.34, 0.665, 23.137], [6.12, 0.668, 21.738], [6.971, 8.596, 16.38], [7.587, 4.167, 23.131], [6.33, 2.557, 18.19], [1.191, 9.413, 23.562], [-0.246, 2.417, 22.033], [8.843, 0.673, 21.546], [3.746, 4.184, 19.407], [5.96, 9.22, 17.927], [7.725, 2.253, 19.572], [4.465, 9.368, 19.823], [6.811, 7.449, 18.794], [2.34, 7.664, 23.139], [9.707, 6.014, 19.814], [3.467, 7.483, 19.375], [5.002, 5.917, 22.029], [6.116, 4.168, 21.74], [7.587, 7.666, 23.131], [4.947, 2.436, 19.916], [0.95, 2.224, 18.114], [3.593, 0.668, 21.552], [7.837, 6.315, 14.937], [6.44, 5.918, 23.555], [3.633, 9.42, 23.509], [0.651, 6.204, 18.102], [3.592, 7.671, 21.552], [8.633, 7.88, 19.354], [7.59, 0.668, 23.129], [0.869, 0.666, 21.748], [-0.244, 9.415, 22.033], [10.225, 2.365, 19.944], [8.955, 4.029, 19.409], [9.452, 4.08, 15.137], [5.003, 2.417, 22.03], [4.362, 7.883, 17.61], [7.004, 1.63, 16.629], [10.094, 9.739, 15.832], [0.867, 4.168, 21.752], [1.193, 5.914, 23.57], [3.636, 5.917, 23.506], [9.963, 9.41, 19.93], [6.441, 9.418, 23.557], [4.764, 5.914, 19.89], [2.468, 2.624, 19.398], [8.838, 4.173, 21.547], [3.589, 4.171, 21.549], [8.882, 5.916, 23.511], [7.574, 9.811, 19.005], [0.868, 7.661, 21.75], [1.073, 4.278, 15.173], [5.002, 9.418, 22.034], [8.877, 8.228, 15.506], [7.351, -0.001, 11.63], [6.118, 7.668, 21.74], [6.031, 5.967, 16.835], [6.619, 6.68, 12.514], [8.111, 9.476, 14.022], [3.804, 9.66, 13.491], [1.974, 9.208, 16.329], [1.851, 5.92, 13.456], [1.422, 2.687, 16.268], [9.474, 7.446, 17.536], [6.261, 9.602, 10.292], [4.742, 3.823, 17.654], [8.953, 1.341, 15.232], [9.543, 1.958, 12.377], [2.104, 0.452, 18.174], [9.776, 1.205, 17.674], [7.377, 2.477, 11.523], [4.705, 2.078, 15.176], [3.712, -0.007, 15.274], [3.19, 0.587, 9.7], [6.651, 1.186, 13.755]]}, "run_times": ["melt and quench of 2 cells with the learned potential PET-MAD, 64 runs (163 atoms): 2,132 to 4,833 s each on 4 vCPUs (AMD EPYC, Intel Xeon).", "r²SCAN relaxation, 127 runs (163 atoms): 269 to 2,180 s each on 16 vCPUs (AMD EPYC, Intel Xeon).", "HSE06 single point, 4 runs (163 atoms): 701 to 1,604 s each on 16 vCPUs (AMD EPYC, Intel Xeon)."]}